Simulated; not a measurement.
{"formula": "TaNi2Zn", "space_group": "P4/mmm", "property": "optical response and colour of a metal", "method": {"name": "r²SCAN", "program": "dft", "known_error": "In our tests on 21 metals, its reflectance near 633 nm missed the measured one by 4 percentage points in the median, but by 19 to 28 in copper, TiN and AuAl₂, and in an earlier test by 38 in VN."}, "notes": ["The spectrum is that of independent particles, without local fields or spin–orbit coupling. The free electrons' damping isn't calculated, but taken as 0.1 eV. The transitions between bands are smeared by 0.1 eV, and their lifetimes, which would smooth peaks and dips, are left out.", "A reflectance is a flat surface's at normal incidence, and the colour is that of its mirror reflection in daylight. They and ε are means over polarisations. The film is free-standing and has that mean ε, and the sunlight is AM1.5G. The sphere is far smaller than the wavelength, and a value for a range is a mean over photon energy.", "The lowest plasmon is taken as the first energy at which ε₁ rises through zero with an ε₂ under 2, or under 5 if that zero is sharp. The strongest peak of energy loss can lie far higher. Over 8 eV ε₁ often grazes zero, so the plasmon can be many eV wide, and another zero could have counted. Its energy hasn't been tested against measurement."], "structure": {"cell": {"a": 2.753, "c": 6.757}, "sites": [["Ta", "1a", 0, 0, 0], ["Ni", "2h", 0.5, 0.5, 0.271], ["Zn", "1b", 0, 0, 0.5]], "relaxed_in": "r²SCAN", "starting_structure": "a calculated one from the Alexandria database"}, "values": {"unscreened_plasma_energy_of_free_electrons_eV": 5.5, "least_unscreened_plasma_energy_over_polarisations_eV": 4.71, "polarisation_of_plasmon_and_onset": "across c", "lowest_plasmon_eV": 15.78, "interband_onset_eV": null, "reflectance_percent": {"450 nm": 44, "550 nm": 59, "633 nm": 61, "650 nm": 61}, "permittivity_at_633_nm": {"ε1": -6.5, "ε2": 20}, "interband_ε2": {"0.5 eV": 60, "0.75 eV": 48, "1 eV": 40, "1.25 eV": 31, "1.5 eV": 23, "2 eV": 19, "3 eV": 11, "5 eV": 9.8}, "plasmonic_quality_−ε1/ε2_at_633_nm": 0.32, "colour_CIELAB": {"L*": 81, "a*": -2, "b*": 13, "C*": 13}, "sunlight_absorbed_by_an_opaque_piece_percent": 37, "daylight_through_a_10_nm_film_percent": 27, "width_of_hyperbolic_range_eV": 0.0, "absorption_of_a_small_sphere_in_water_um2_per_um3": {"400 to 700 nm": 19, "700 to 1350 nm": 4.7}, "mean_interband_ε2_from_800_to_2500_nm": 39}, "ground_state": {"method": "r²SCAN", "program": "dft", "energy_above_hull_meV_per_atom": 53, "magnetic_order": "none"}, "notes_on_the_results": {"notes": ["The free electrons' plasma energy is 5.50 eV (5.9 across c and 4.7 along c). The plasmon is given for light polarised across c, where the crystal conducts best. That polarisation's ε₁ first rises through zero at 2.79 eV, but with an ε₂ of 10 that is too damped to count as a plasmon. The lowest zero that is sharp, or has little loss, is the plasmon at 15.78 eV.", "Up to 8 eV, the mean ε₂ of the transitions between bands has a local peak of 13 at 4.1 eV. For light polarised across c, the ε₂ of the transitions between bands is already over 1 at 0.3 eV, the lowest energy that is looked at, so no onset is given. A clear window, in which it stays under 1 just above the plasmon, is looked for only where the plasmon lies under 5 eV.", "The absorption of a small sphere of it in water has no strong, clear peak between 0.5 and 5 eV, but rises to 52 μm² per μm³ by 5 eV. The sphere's plasmon needs ε₁ near −3.5 and a small ε₂.", "From 3.85 eV to 4.36 eV, ε₁ is negative for one polarisation and positive for another, and that is the widest of several such stretches. But to count as hyperbolic it has to be larger in size than ε₂ in both, and no such range is 0.05 eV wide. Within that stretch it comes nearest at 4.08 eV, where ε is 2.4 + 14i across c and −2.1 + 12i along c.", "The remaining notes are on the crystal's structure and ground state.", "Another structure of this formula, one built by analogy with a form of TaCo₂Zn, in space group Fm-3m, lies 29 meV per atom below the crystal."]}, "run_times": {"this_property": ["r²SCAN single point with independent-particle optics (4 atoms, 1,152 k-points, 64 bands, k·p interpolation between the k-points): 48 s on 4 vCPUs (Intel Xeon)."]}}